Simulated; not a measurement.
{"formula": "C13H10F2N2O3", "space_group": "P-1", "property": "orbital make-up of the electronic states", "method": {"name": "r²SCAN+rVV10, with Löwdin's projections of the states", "program": "our DFT code", "known_error": "In our tests on 61 crystals, our DFT code and VASP agreed within 0.05 eV on a centre and 1 point on a share nine times in ten, but another choice of orbitals often changes a share by 10 to 60% of itself, and typically moves a centre by 0.1 eV, or by 0.3 for an early metal's d and 0.7 for a metal's p."}, "notes": ["Our DFT code projects the states on free atoms' orbitals, made orthogonal by Löwdin's method, and our own script averages over energy, so counts and shares are approximate.", "A shell's centre is the mean energy of the middle 80% of its filled states, over all its element's atoms, and its marks are the means around their 10% and 90% points. Its count includes its share of the bonds, so a formally empty shell has one too.", "What a shell has below the lowest energy that is counted, as in the 2s bands of N, O and F, is left out, so its count can be short.", "Energies are from the valence-band top, and states are counted down to −12 eV. A shell may have gaps between its marks, so its centre is a mean and needn't be a level. Weight in a distant band can pull a mark far out, and the centre too.", "The shares of the highest filled and the lowest empty state are means over any states that are degenerate with them. Those within 0.3 eV can differ, since a flatter band nearby can outweigh that state.", "The rest of the states lies in shells that aren't named, such as most elements' outer s, or in no orbital, as between the atoms.", "The remaining notes are on the crystal's structure and ground state.", "In a crystal of molecules, the gap in r²SCAN+rVV10 was typically 35 to 45% narrower than by G₀W₀ in our tests."], "structure": {"cell": {"a": 6.939, "b": 7.557, "c": 12.494, "alpha": 73.51, "beta": 83.92, "gamma": 68.05}, "sites": [["C", "2i", 0.0398, 0.2408, 0.118], ["C", "2i", 0.0854, 0.0503, 0.2078], ["C", "2i", 0.1132, 0.88, 0.1759], ["C", "2i", 0.1094, 0.0348, 0.3198], ["C", "2i", 0.1673, 0.7009, 0.2564], ["C", "2i", 0.1639, 0.8493, 0.3948], ["C", "2i", 0.2879, 0.3533, 0.6083], ["C", "2i", 0.3486, 0.1498, 0.6855], ["C", "2i", 0.3608, 0.986, 0.6502], ["C", "2i", 0.3947, 0.1091, 0.7981], ["C", "2i", 0.416, 0.7959, 0.7194], ["C", "2i", 0.4487, 0.9222, 0.871], ["C", "2i", 0.46, 0.7655, 0.8305], ["H", "2i", 0.0593, 0.4607, 0.912], ["H", "2i", 0.0827, 0.5824, 0.7727], ["H", "2i", 0.0928, 0.888, 0.0897], ["H", "2i", 0.0906, 0.162, 0.3494], ["H", "2i", 0.1905, 0.5641, 0.2358], ["H", "2i", 0.1874, 0.8267, 0.4826], ["H", "2i", 0.2756, 0.4981, 0.4485], ["H", "2i", 0.4169, 0.6777, 0.6862], ["H", "2i", 0.4982, 0.3822, 0.1136], ["H", "2i", 0.4845, 0.9002, 0.957], ["O", "2i", 0.0755, 0.2346, 0.0194], ["O", "2i", 0.1944, 0.5031, 0.6401], ["O", "2i", 0.3435, 0.3541, 0.5054], ["N", "2i", 0.0327, 0.5912, 0.8511], ["N", "2i", 0.1938, 0.6863, 0.3634], ["F", "2i", 0.3065, 0.0141, 0.5455], ["F", "2i", 0.3938, 0.2574, 0.8373]], "relaxed_in": "r²SCAN+rVV10", "starting_structure": "a measured one from the Crystallography Open Database"}, "values": {"filled_shells": {"C 2p": {"electrons_per_atom": 2.6, "centre_eV": -4.76, "lower_mark_eV": -9.6, "upper_mark_eV": -0.6}, "H 1s": {"electrons_per_atom": 0.6, "centre_eV": -5.88, "lower_mark_eV": -9.9, "upper_mark_eV": -3.0}, "O 2p": {"electrons_per_atom": 4.7, "centre_eV": -2.86, "lower_mark_eV": -7.2, "upper_mark_eV": -0.3}, "N 2p": {"electrons_per_atom": 3.9, "centre_eV": -4.42, "lower_mark_eV": -9.4, "upper_mark_eV": -0.5}, "F 2p": {"electrons_per_atom": 5.3, "centre_eV": -5.44, "lower_mark_eV": -8.9, "upper_mark_eV": -2.6}}, "shares_within_0.3_eV_of_the_valence_band_top_percent": {"C 2p": 56, "O 2p": 29, "F 2p": 7, "N 2p": 6, "the rest": 2}, "shares_within_0.3_eV_of_the_conduction_band_bottom_percent": {"C 2p": 64, "N 2p": 24, "O 2p": 8, "the rest": 4}, "shares_of_the_highest_filled_state_percent": {"C 2p": 57, "O 2p": 27, "F 2p": 8, "N 2p": 6, "the rest": 2}, "shares_of_the_lowest_empty_state_percent": {"C 2p": 64, "N 2p": 22, "O 2p": 9, "the rest": 5}}, "ground_state": {"method": "r²SCAN+rVV10", "program": "our DFT code", "energy_above_hull_meV_per_atom": 263, "magnetic_order": "none"}, "notes_on_the_results": {"notes": ["The remaining notes are on the crystal's structure and ground state.", "Its volume ends 6% smaller than in the measured structure from which it began. The calculation leaves out thermal and zero-point expansion."]}, "run_times": {"this_property": ["Our DFT code, r²SCAN+rVV10 single point with density of states (60 atoms, 48 k-points, 360-point k-mesh for the density of states): 2.8 min on 16 vCPUs (AMD EPYC)."]}}